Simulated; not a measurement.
{"formula": "La6Zn2Al", "space_group": "Immm", "property": "relaxed structure and formation energy", "method": {"name": "r²SCAN", "program": "dft", "known_error": "On alloys and other crystals with few anions or none in our tests, it missed measured formation enthalpies by 0.05 eV per atom and volumes by 1.5% on average. Its competing phases and elements may have used any of our builds. Put on one zero, their energies agreed within 0.13 meV per atom in nine of ten, but about one magnetic run in fifty ended in another state."}, "notes": ["The hull is built from a list of measured and predicted phases of these elements, in the same method. Most of those were relaxed by a learned potential and then loosely by DFT, which in a few left the potential's cell as it was.", "The states at the Fermi level are averaged over about 0.1 eV.", "A label such as La1 counts that element's sites, in the structure's order.", "The formation energy is relative to double hcp La, hcp Zn and fcc Al.", "Our list of phases has no other structure of this formula, so none was compared."], "values": {"formation_energy_eV_per_atom": -0.203, "energy_above_hull_meV_per_atom": 67, "cohesive_energy_eV_per_atom": 3.55, "band_gap_eV": 0.0, "states_at_fermi_level_per_eV_per_atom": 1.29, "unenhanced_sommerfeld_coefficient_mJ_per_K2_per_mol_of_atoms": 3.03, "density_g_per_cm3": 5.91, "volume_Å3_per_atom": 30.94, "magnetic_order": "none", "dimensions_of_bonding": 3, "is_polar": false, "nearest_neighbours_Å": {"Zn–Zn": 2.57, "La–Zn": 3.08, "La–Al": 3.3}, "neighbours": {"La1": "2 Zn at 3.12 and 3.42 Å, 2 Al at 3.30 and 3.39 Å and 8 La at 3.60 to 3.92 Å", "La2": "3 Zn (1 at 3.08 and 2 at 3.25 Å), 1 Al at 3.41 Å and 9 La at 3.60 to 3.92 Å", "La3": "3 Zn (2 at 3.29 and 1 at 3.36 Å), 2 Al at 3.32 and 4.07 Å and 9 La at 3.76 to 3.86 Å", "Zn1 and Zn2": "1 Zn at 2.57 to 2.71 Å and 8 La at 3.08 to 3.42 Å", "Al1": "12 La (4 at 3.39, 4 at 3.41 and 4 at 4.07 Å) [distorted icosahedron]", "Al2": "8 La (4 at 3.30 and 4 at 3.32 Å) [cube]"}, "shortest_distances_of_other_pairs_Å": {"Zn–Al": 3.83}, "lowest_mixture_of_other_formulas": [{"formula": "La2Zn", "space_group": "I4/mmm", "share_of_atoms": 0.667, "formation_energy_eV_per_atom": -0.242, "structure_is_by_analogy": true}, {"formula": "La3Al", "space_group": "P6_3/mmc", "share_of_atoms": 0.222, "formation_energy_eV_per_atom": -0.259, "structure_is_from": "the Materials Project"}, {"formula": "LaAl", "space_group": "Cmcm", "share_of_atoms": 0.111, "formation_energy_eV_per_atom": -0.466, "structure_is_from": "the Materials Project"}], "energy_above_that_mixture_meV_per_atom": 67}, "structure": {"cell": {"a": 10.217, "b": 10.368, "c": 10.516}, "sites": [["La", "8l", 0, 0.3008, 0.2445], ["La", "8m", 0.2224, 0, 0.1798], ["La", "8n", 0.268, 0.3188, 0], ["Zn", "4g", 0, 0.1307, 0], ["Zn", "4i", 0, 0, 0.378], ["Al", "2b", 0, 0.5, 0.5], ["Al", "2d", 0.5, 0, 0.5]], "relaxed_in": "r²SCAN", "before_relaxation": {"source": "a calculated one from the Alexandria database", "space_group": "Immm", "cell": {"a": 10.233, "b": 10.255, "c": 10.533}, "sites": [["La", "8l", 0, 0.3006, 0.2467], ["La", "8m", 0.2267, 0, 0.1805], ["La", "8n", 0.2683, 0.3153, 0], ["Zn", "4g", 0, 0.1316, 0], ["Zn", "4i", 0, 0, 0.3765], ["Al", "2b", 0, 0.5, 0.5], ["Al", "2d", 0.5, 0, 0.5]]}}, "notes_on_the_results": {"notes": ["DFT reaches this structure both by itself and after a learned potential has taken the relaxation's first steps. No distortion of lower symmetry was looked for, except any that an order of spins or orbitals brings, so the crystal may be unstable against one.", "No lower state came from starting with parallel or opposed spins."]}, "run_times": {"relaxation_and_ground_state": ["The learned potential PET-MAD, first guess at the structure, which DFT may not use (18 atoms): 14 s on 4 vCPUs (AMD EPYC).", "r²SCAN single point, 3 runs (18 atoms): from 30 s (72 k-points, light settings) to 72 s (3×3×3 k-mesh, spin-polarised) on 4 vCPUs, summing to 2.5 min.", "r²SCAN single point, 15 runs: from 17 s (18 atoms, 192 k-points) to 96 s (18 atoms, 72 k-points, spin-polarised, light settings) on 16 vCPUs, summing to 9.6 min.", "r²SCAN relaxation, 4 runs (18 atoms): from 13 s (72 k-points, 2 steps) to 91 s (72 k-points, spin-polarised, 9 steps) on 16 vCPUs (AMD EPYC), summing to 3.3 min.", "r²SCAN single point with band energies (18 atoms, 96 k-points, bands at 107 k-points): 42 s on 16 vCPUs (AMD EPYC).", "Together these used 3.8 vCPU-hours."]}}